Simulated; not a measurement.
{"material": "amorphous Co₄₅B₂₇Y₁₈Fe₁₀", "nominal_atomic_percent": {"B": 27.0, "Co": 45.0, "Fe": 10.0, "Y": 18.0}, "how_its_cells_were_made": "The learned potential PET-OMat-S 1.0 cooled 4 melts of about 100 atoms (starting temperature 3100 to 3300 K) at 86 to 90 K/ps, with its pressure corrected to DFT's, to 45% of their starting temperature, and then to 300 K in a few ps. VASP, in r²SCAN at one k-point, with collinear spin from a ferromagnetic start, then relaxed each glass's atoms and volume at 0 K. So fast a quench leaves more disorder than a real glass has, and the composition may really crystallise or unmix.", "cell": "Number 2 of 4. One cell's values scatter about the glass's.", "atoms_in_the_cell": {"B": 27, "Co": 45, "Fe": 10, "Y": 18}, "structure": {"method": "A learned potential's quench, relaxed in r²SCAN by VASP.", "cubic_cell_side_angstrom": 10.837, "positions_angstrom": {"B": [[7.54, 4.84, 4.34], [7.76, 0.05, 7.58], [6.68, 5.85, 8.59], [4.36, 7.91, 3.48], [4.11, 0.01, 6.77], [1.67, 5.79, 2.89], [0.04, 10.01, 9.4], [9.78, 8.32, 1.46], [2.35, 0.33, 3.27], [7.0, 10.33, 0.33], [8.46, 0.79, 3.12], [7.86, 1.12, 6.09], [7.29, 6.31, 3.47], [3.79, 0.86, 2.51], [0.85, 0.43, 10.45], [1.66, 9.72, 2.48], [9.91, 2.35, 8.05], [2.53, 3.3, 0.55], [0.34, 6.79, 3.74], [6.97, 9.37, 7.5], [10.56, 6.06, 5.72], [9.17, 2.29, 6.49], [0.54, 4.65, 6.14], [10.81, 0.68, 1.12], [5.36, 0.18, 2.99], [6.18, 8.67, 6.07], [3.1, 5.53, 7.44]], "Co": [[9.49, 2.07, 1.94], [9.2, 10.31, 1.9], [0.3, 6.8, 1.72], [9.18, 7.15, 3.23], [4.91, 9.12, 7.57], [7.71, 2.12, 7.9], [7.78, 4.93, 2.16], [6.85, 0.77, 4.28], [10.8, 8.88, 3.13], [3.9, 4.32, 1.82], [1.18, 6.34, 7.26], [4.96, 6.44, 7.53], [6.38, 3.86, 8.51], [1.57, 4.87, 1.12], [5.2, 2.27, 2.91], [6.14, 10.77, 6.36], [9.68, 0.48, 7.24], [7.81, 3.24, 5.45], [8.66, 9.04, 10.71], [0.76, 2.35, 0.47], [1.68, 5.79, 4.87], [0.31, 7.99, 5.39], [2.33, 3.89, 6.36], [6.95, 5.61, 10.57], [0.39, 9.13, 7.57], [0.37, 9.6, 0.69], [8.84, 9.29, 8.4], [2.27, 0.35, 1.18], [8.52, 6.38, 5.27], [6.99, 0.73, 1.81], [5.0, 10.64, 0.86], [5.71, 6.07, 1.78], [4.22, 3.76, 7.83], [3.99, 0.46, 4.66], [2.64, 1.75, 9.87], [3.71, 6.06, 3.41], [8.32, 7.04, 9.33], [3.67, 9.66, 2.86], [9.55, 1.47, 4.65], [5.65, 4.51, 3.64], [5.35, 9.41, 4.5], [8.45, 6.89, 0.92], [4.0, 2.08, 0.88], [0.31, 0.44, 3.02], [3.01, 7.2, 8.6]], "Fe": [[5.87, 6.97, 4.81], [6.46, 5.06, 6.38], [0.72, 1.1, 8.48], [7.2, 7.35, 7.24], [7.55, 2.82, 3.2], [2.9, 1.77, 7.43], [0.34, 2.62, 6.42], [9.7, 7.45, 7.18], [2.1, 7.91, 3.49], [4.11, 5.18, 5.53]], "Y": [[4.2, 5.13, 10.06], [6.55, 3.07, 0.5], [9.73, 4.5, 0.32], [5.28, 2.5, 5.81], [6.74, 8.69, 2.33], [2.39, 2.94, 3.57], [8.65, 9.48, 5.18], [5.47, 0.84, 9.03], [3.16, 8.04, 5.98], [8.99, 0.98, 10.11], [10.13, 4.26, 3.83], [9.06, 4.75, 7.61], [0.26, 7.38, 9.8], [2.73, 9.9, 9.18], [5.9, 8.22, 9.87], [1.29, 3.99, 8.9], [1.23, 0.01, 5.59], [2.99, 7.69, 1.04]]}}, "density": {"method": "The volume that VASP's r²SCAN gave after the learned potential's quench.", "known_error": "Against 31 measured amorphous metals it was 3% high on average, and its root-mean-square error in a change was 9%.", "g_per_cm3": 6.66}}